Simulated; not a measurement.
{"formula": "Cs2AgFeBr6", "space_group": "Fm-3m", "property": "effective masses", "method": {"name": "r²SCAN+U+rVV10 without spin–orbit coupling or phonons, as the bare bands' conductivity masses, averaged over each edge's carriers at 300 K", "program": "The DFT code and BoltzTraP2 26.3.1", "known_error": "We have no test on magnets, whose masses depend strongly on the functional and the U."}, "notes": ["The distance to the next band is the least at one k-point, among the states within 0.1 eV of the edge.", "The masses are averaged over magnetic domains.", "The moments are held in their order, which a real crystal may have lost at 300 K. Another order, even of nearly the same energy, can halve or double a heavy mass.", "These masses can depend strongly on the U, and with the same U two codes differed by a quarter in one of our tests. Real carriers in such a crystal may hop as small polarons, which are left out.", "The remaining notes are on the crystal's structure and ground state.", "In our tests on five chlorides and bromides, the gap in r²SCAN with a U was up to 1.5 eV too narrow.", "r²SCAN+U+rVV10 can choose the wrong magnetic order, or give one to a crystal that really has none."], "caution": "Some of these results are doubtful; see the notes after them.", "values": {"electron_mass_mₑ": 1.0, "electron_density_of_states_mass_mₑ": 1.6, "effective_density_of_conduction_states_at_300_K_per_cm3": 5.2e+19, "distance_to_the_next_conduction_band_of_its_spin_eV": 0.19, "hole_mass_mₑ": 0.58, "hole_density_of_states_mass_mₑ": 1.3, "effective_density_of_valence_states_at_300_K_per_cm3": 3.9e+19, "distance_to_the_next_valence_band_of_its_spin_eV": 0.66}, "structure": {"cell": {"a": 10.721}, "sites": [["Cs", "8c", 0.25, 0.25, 0.25], ["Ag", "4a", 0, 0, 0], ["Fe", "4b", 0.5, 0.5, 0.5], ["Br", "24e", 0.2604, 0, 0]], "relaxed_in": "r²SCAN+U+rVV10 (U = 2.5 eV on Fe)", "starting_structure": "a calculated one from the Alexandria database"}, "ground_state": {"method": "r²SCAN+U+rVV10", "program": "dft", "energy_above_hull_meV_per_atom": 7, "magnetic_order": "antiferromagnetic"}, "notes_on_the_results": {"notes": ["HSE06 puts a band edge in another valley, so the masses may differ from these.", "The gap of these bands, 0.76 eV, is well under HSE06's, 1.57, but HSE06 can overstate the gaps of such compounds, so either may be the nearer.", "The magnetic cell is twice as large as the crystal's primitive cell. That folds the bands, so the next band can be the same one, brought from another wavevector.", "The remaining notes are on the crystal's structure and ground state.", "In its magnetic order, a distortion strains the crystal by up to 0.7% and shifts atoms by up to 0.02 Å, which is averaged out in the structure that is given."]}, "run_times": {"this_property": ["r²SCAN+U+rVV10 single point with band energies, 7 runs (20 atoms, 64 k-points, spin-polarised): from 15 s (bands at 1 k-point) to 65 s (bands at 320 k-points) on 16 vCPUs, summing to 4.7 min.", "BoltzTraP2, band interpolation and Boltzmann transport (20 atoms, 6 bands, 489 irreducible k-points): 6 s on 4 vCPUs (Intel Xeon).", "Together these used 75 vCPU-minutes."]}}